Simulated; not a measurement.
{"formula": "Cu2CdGeSe4", "space_group": "Pmn2_1", "property": "point defect", "of": {"defect": "Cu vacancy"}, "method": {"name": "r²SCAN supercell at one k-point, searched from several starting structures in PBEsol, corrected for its size, and set against HSE06's band edges", "program": "VASP 6.6.1, with our DFT code for the band edges and the permittivity, and pydefect 0.10.1 for the correction"}, "notes": ["The remaining notes are on the crystal's structure and ground state.", "r²SCAN puts Cu's and Ag's filled d levels too high, so such a compound's gap is typically 0.6 to 1.1 eV too narrow, and can close."], "caution": "Some of these results are doubtful; see the notes after them.", "values": {"host_band_gap_eV": 0.94, "stable_charges": [0, -1], "transition_levels": [{"charges": "0/-1", "above_valence_band_eV": 0.05, "below_conduction_band_eV": 0.89, "kind": "shallow acceptor"}], "formation_energy_with_fermi_level_at_valence_band_top_eV": {"0": 0.63, "-1": 0.68}, "formation_energy_with_fermi_level_in_mid_gap_eV": 0.21, "growth_for_these_energies": {"favours_the_defect": "most", "chemical_potentials_from_elements_at_0_K_eV": {"Cu": -0.2}, "in_equilibrium_with": ["the phases into which the crystal would decompose, in its place", "elemental Ge", "solid GeSe₂ from the Materials Project", "solid Cu₅Ge₂Se₇ (structure by analogy)"]}}, "structure": {"cell": {"a": 8.102, "b": 6.891, "c": 6.62}, "sites": [["Cu", "4b", 0.2486, 0.1723, 0], ["Cd", "2a", 0, 0.3446, 0.4961], ["Ge", "2a", 0, 0.6745, 0.995], ["Se", "2a", 0, 0.3389, 0.8984], ["Se", "2a", 0, 0.7048, 0.3575], ["Se", "4b", 0.2336, 0.8463, 0.8627]], "relaxed_in": "r²SCAN", "starting_structure": "a calculated one from the Open Quantum Materials Database"}, "ground_state": {"method": "r²SCAN", "program": "our DFT code", "energy_above_hull_meV_per_atom": 6, "magnetic_order": "none"}, "notes_on_the_results": {"notes": ["Charges from +1 to −1 were calculated, in a supercell of 48 atoms whose images lie 9.6 Å apart. There, at one mean-value k-point, away from Γ, VASP relaxed six defect structures with PBEsol, and then, with r²SCAN, the best at each charge that the defect held. A relaxation stops, often at its first step in the second functional, once it is predicted to gain under 4 meV more in the first or 8 meV in the second, and that gain is counted. One that runs out of steps may have up to 50 meV left. The size correction (after Kumagai and Oba) uses a static permittivity of 12.0 to 12.6 by axis, from our DFT code's perturbation theory with r²SCAN. That functional gives this crystal a direct gap of only 0.21 eV, so the permittivity is a rough one, from a coarse k-mesh that avoids the points of high symmetry.", "Aligned by the mean electrostatic potential, HSE06's valence-band top lies 0.55 eV below r²SCAN's, and its conduction-band bottom 0.17 eV above r²SCAN's, whose gap is 0.21 eV with the supercell's settings. Unless it is said below, a deep level stays put while those edges move, so its depth changes by that edge's shift.", "The level (0/−1) is shallow: no deeper state of its hole was found by a search that began in PBEsol, and a hydrogen-like model with a calculated band mass of 0.56 free-electron masses binds it by roughly 0.05 eV.", "At a charge of −1, its 4 nearest Se (at first 2.40 to 2.43 Å away) move about 0.1 Å inwards.", "These energies put the crystal 6 meV per atom above its competing phases of other formulas, which is within the functional's error, so it is taken as level with them, which narrows the chemical potentials' range or fixes them.", "With the Fermi level less than 0.25 eV below the conduction-band bottom its energy is below zero, so it would form until it had pushed the Fermi level back.", "Another form of this crystal is 3 meV per atom lower, so this one may be unstable to a distortion that this supercell can't hold."], "on_the_method": {"known_error": "This sort of defect wasn't checked systematically, but donors' levels deeper than 0.1 eV were 0.4 eV from measured ones on average, and anion vacancies' 0.6 eV; formation energies were 0.5 eV off for Schottky and Frenkel pairs, nearly all in halides, and a like calculation of neutral oxygen vacancies was 0.8 eV off."}}, "run_times": {"this_property": ["Our DFT code, r²SCAN single point (16 atoms, 36 k-points): 26 s on 4 vCPUs (AMD EPYC).", "Our DFT code, HSE06 single point, 2 runs (16 atoms, 54 k-points): 4.3 to 4.7 min each on 16 vCPUs (AMD EPYC).", "Our DFT code, HSE06 single point with band energies (16 atoms, 54 k-points, bands at 4 k-points): 7.3 min on 16 vCPUs (AMD EPYC).", "Our DFT code, r²SCAN single point with band energies (16 atoms, 54 k-points, bands at 4 k-points): 33 s on 4 vCPUs (AMD EPYC).", "Our DFT code, r²SCAN DFPT permittivity and Born charges with their ground state (16 atoms, 36 k-points): 11 min on 16 vCPUs (AMD EPYC).", "Our DFT code, r²SCAN DFPT Γ-point phonons with their ground state (16 atoms, 36 k-points): 98 min on 16 vCPUs (AMD EPYC).", "pydefect, finite-size charge corrections, 5 runs: 2 to 3 s each on 4 vCPUs (AMD EPYC), summing to 13 s.", "Its runs, timed or not, include those on the perfect crystal, and any on an element, but not those behind its hull of competing phases."]}}